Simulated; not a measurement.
{"formula": "FeCo2Ir", "space_group": "Fm-3m", "property": "Mössbauer parameters", "of": {"nucleus": "193Ir"}, "method": {"name": "r²SCAN", "program": "dft", "known_error": "These runs use the DFT code's usual PAW data, as the ground state did."}, "notes": ["The parameters are for atoms at rest. Velocities are for the γ ray of 73 keV.", "The hyperfine field rests on the calculated magnetic order, leaves out its orbital and dipolar parts, which can be as large, and isn't given as a value. It has hardly been tested at this nucleus, and may be several times off.", "The isomer shift is against Ir metal, from the density at the nucleus by a straight line that is fitted to the measured shifts of 7 sites. So few sites make the known error itself unsure, and five of them are complex ions, which we calculated in salts of our own choice.", "The values leave out spin–orbit coupling.", "The remaining notes are on the crystal's structure and ground state.", "r²SCAN puts the magnetic metals Cr, Fe and Co too low in energy beside many of their compounds, so one that has been made can seem unstable, most of all where that element is among its competing phases.", "The magnetic orders were compared without spin–orbit coupling, which is strong on Ir, and can change which is lowest.", "r²SCAN can give a metal moments that are too large, or that the real one lacks, and can choose the wrong order."], "structure": {"cell": {"a": 5.829}, "sites": [["Fe", "4a", 0, 0, 0], ["Co", "8c", 0.25, 0.25, 0.25], ["Ir", "4b", 0.5, 0.5, 0.5]], "relaxed_in": "r²SCAN", "starting_structure": "a calculated one from the Alexandria database"}, "values": {"sites": {"Ir": {"isomer_shift_mm_per_s": 0.63, "quadrupole_splitting_mm_per_s": 0, "contact_hyperfine_field_T": null}}}, "ground_state": {"method": "r²SCAN", "program": "dft", "energy_above_hull_meV_per_atom": 54, "magnetic_order": "ferromagnetic"}, "notes_on_the_results": {"notes": ["At Ir the calculation gives a contact hyperfine field of −94.4 T, counted as positive along the crystal's net spin moment.", "By Löwdin's projections in the DFT code, Ir's d orbitals hold 8.15 electrons. These counts move charge from anions to cations, so they compare only between sites with like neighbours, and to about 0.03 electron.", "The remaining notes are on the crystal's structure and ground state.", "The crystal's relaxation began in space group Pmmn with 8 atoms in the primitive cell, and ended within 0.03 Å of the higher symmetry of space group Fm-3m."]}, "run_times": {"this_property": ["r²SCAN single point with electric field gradients (8 atoms, 3,920 k-points, spin-polarised): 88 s on 16 vCPUs (Intel Xeon).", "r²SCAN single point with electric field gradients on a coarser k-mesh as a check (8 atoms, 1,936 k-points, spin-polarised): 2.1 min on 16 vCPUs (Intel Xeon).", "r²SCAN single point (8 atoms, 864 k-points, spin-polarised): 51 s on 16 vCPUs (Intel Xeon).", "Together these used 70 vCPU-minutes."]}}